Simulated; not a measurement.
{"material": "amorphous Si₇₉Al₂₁ oxide", "family": "silicate glasses and oxynitrides", "design": {"base": "Si", "second": "Al", "second_percent": 21, "third": null, "third_percent": 0, "fourth": null, "fourth_percent": 0, "nitrogen": 0}, "nominal_atomic_percent": {"Al": 7.25, "O": 65.46, "Si": 27.29}, "method": "One cell of this glass, which learned potentials quenched from the melt and DFT then relaxed. One cell's values scatter about the glass's. Springs kept the hot anions from pairing. So fast a quench leaves more disorder than a real glass has, and the composition may really crystallise or unmix. VASP then calculated the cells in r²SCAN+rVV10 at one k-point, without spin. A cell counts as relaxed if no force is over 0.15 eV/Å. A learned potential proposes how the ions follow a strain or a field, and directions in which it slides are pinned. That can leave one cell's modulus a fifth too high. The moduli are Voigt's averages, an upper bound. Neighbours are counted within 1.32 times the cation's usual distance to its three nearest anions, and their means are over the cations. The mean bond length averages each kind of bond's median. The formation energy is from the elements' crystals and molecules, whose runs had their own cutoff and k-meshes, with no correction. The electrons' responses are plain r²SCAN's. The spectrum is of independent electrons on a finer mesh, with the empty bands raised by HSE06's shift. Tauc's line is fitted where α is 30,000 to 200,000 per cm, and no gap is given where it ends well below the cells' lowest transitions. The index is at 633 nm, from ε∞ in a finite field, with that spectrum's dispersion.", "check_against_measurements": {"summary": "Against measurements on dense films and bulk glasses of oxides and oxynitrides, this method's mean error, and its root-mean-square error in a change, were: density 1% low and 5% (45 cases); Young's modulus 18% low and 21% (29 cases); index 1% high and 3% (34 cases); dielectric constant κ 3% low and 37% (76 cases); Tauc gap 13% low and 23% (31 cases, and 1 with no value). Over amorphous materials of all sorts, they were 1% high and 2% for 50 bond lengths, and 1% high and 13% for 53 coordination numbers. No formation energy or thermal conductivity was compared.", "properties": {"density": {"bar": "met", "least_change_taken_as_resolved": "12%"}, "Young's modulus": {"bar": "missed, with an error in a change of 21% (23% among films), against a bar of 11% and 64% for predicting no change", "least_change_taken_as_resolved": "26%"}, "refractive index": {"bar": "missed, with an error in a change of 4.1% among films, against a bar of 3.5% and 19% for predicting no change", "least_change_taken_as_resolved": "7%"}, "dielectric constant κ": {"bar": "missed, with an error in a change of 37% (45% among films), against a bar of 15% and 90% for predicting no change", "least_change_taken_as_resolved": "45%"}, "Tauc gap": {"bar": "missed, with an error in a change of 23%, against a bar of 9% and 39% for predicting no change", "least_change_taken_as_resolved": "26%"}, "mean bond length": {"bar": "missed, with an error in a change of 2.7% among films, against a bar of 2% and 22% for predicting no change", "least_change_taken_as_resolved": "4%"}, "mean coordination number": {"bar": "missed, with an error in a change of 13% (15% among films), against a bar of 10% and 69% for predicting no change", "least_change_taken_as_resolved": "17%"}}}, "atoms_in_the_cell": {"Al": 8, "O": 68, "Si": 28}, "density_g_per_cm3": 2.347, "youngs_modulus_gpa": 74.282, "mean_coordination": 4.028, "mean_bond_length_angstrom": 1.654, "formation_energy_ev_per_atom": -3.004, "bulk_modulus_gpa": 50.545, "shear_modulus_gpa": 29.593, "failures": [], "structure_from_the_learned_potential": {"cubic_cell_side_angstrom": 11.419, "positions_angstrom": {"Al": [[5.251, 4.995, 10.497], [5.072, 6.808, 8.462], [6.793, 9.247, 7.767], [11.101, 9.664, 10.37], [9.331, 3.288, 3.838], [1.678, 8.544, 0.34], [4.457, 4.297, 4.988], [9.746, 0.646, 3.767]], "O": [[0.204, 4.693, 5.651], [10.4, 2.094, 4.696], [6.104, 10.568, 8.59], [5.183, 4.984, 8.653], [2.144, 5.048, 1.966], [9.377, 9.094, 4.726], [10.209, 6.874, 1.002], [3.556, 0.122, 7.259], [9.134, 2.143, 7.041], [10.046, 6.65, 4.978], [8.289, 2.225, 0.041], [10.689, 3.013, 0.467], [6.296, 0.777, 10.753], [4.158, 9.671, 2.871], [5.802, 7.842, 7.051], [5.188, 7.756, 1.448], [3.994, 0.031, 9.833], [0.094, 3.111, 9.343], [0.883, 6.365, 3.806], [9.288, 2.023, 2.523], [10.212, 9.392, 7.275], [7.523, 8.18, 8.907], [2.214, 1.718, 8.833], [3.461, 7.32, 8.43], [1.472, 7.652, 1.732], [5.37, 6.915, 10.301], [3.871, 4.986, 0.046], [6.833, 1.294, 6.105], [10.988, 11.155, 2.987], [2.723, 4.382, 4.891], [6.178, 2.219, 1.56], [5.152, 3.463, 3.646], [8.45, 7.437, 2.894], [3.147, 8.953, 6.414], [3.024, 11.03, 4.778], [2.161, 6.379, 6.399], [10.233, 4.639, 3.364], [10.085, 0.014, 5.754], [3.425, 7.021, 3.276], [3.27, 8.502, 11.165], [3.603, 2.824, 1.605], [5.604, 9.575, 10.941], [4.591, 3.4, 6.452], [4.783, 2.224, 8.662], [6.216, 3.589, 10.733], [9.569, 6.872, 9.878], [8.107, 0.099, 4.11], [7.948, 7.903, 0.236], [7.635, 7.214, 5.433], [8.043, 3.405, 4.994], [5.604, 8.017, 4.18], [9.662, 9.378, 1.643], [0.415, 10.463, 9.069], [0.326, 1.823, 7.043], [0.533, 10.053, 0.532], [1.143, 10.563, 6.557], [7.744, 10.186, 6.412], [1.786, 3.39, 11.345], [1.042, 8.234, 7.793], [10.108, 0.396, 0.63], [0.399, 7.967, 10.602], [4.55, 0.891, 3.053], [0.115, 5.293, 10.775], [5.633, 10.715, 4.844], [6.963, 3.461, 7.546], [9.418, 9.492, 10.213], [1.836, 3.961, 7.476], [5.298, 5.767, 5.529]], "Si": [[10.405, 1.588, 6.25], [3.651, 1.038, 8.609], [0.3, 3.686, 10.843], [7.715, 2.649, 6.378], [10.72, 10.593, 1.528], [2.88, 4.078, 0.905], [11.062, 5.55, 4.391], [10.796, 6.684, 10.915], [6.019, 7.158, 5.486], [9.592, 1.921, 0.89], [4.337, 10.955, 3.848], [9.395, 9.983, 6.047], [4.577, 8.096, 2.925], [9.032, 7.9, 1.459], [2.005, 6.489, 2.674], [8.549, 8.141, 10.124], [5.352, 3.493, 7.812], [6.671, 2.212, 0.02], [8.862, 7.565, 4.457], [7.022, 11.372, 5.264], [2.748, 10.535, 6.281], [5.531, 10.948, 10.056], [4.873, 2.395, 2.508], [0.369, 9.687, 7.677], [4.836, 8.192, 11.329], [2.469, 7.696, 7.248], [1.128, 2.689, 8.171], [1.777, 4.832, 6.086]]}}, "structure_relaxed_by_dft": {"cubic_cell_side_angstrom": 11.393, "positions_angstrom": {"Al": [[5.243, 5.0, 10.47], [5.071, 6.793, 8.436], [6.769, 9.232, 7.74], [11.059, 9.659, 10.353], [9.301, 3.282, 3.82], [1.675, 8.531, 0.333], [4.453, 4.28, 4.983], [9.72, 0.642, 3.763]], "O": [[0.202, 4.668, 5.64], [10.369, 2.096, 4.684], [6.104, 10.563, 8.563], [5.16, 4.972, 8.631], [2.134, 5.019, 1.969], [9.362, 9.075, 4.711], [10.177, 6.847, 0.993], [3.543, 0.121, 7.238], [9.127, 2.154, 7.041], [10.024, 6.632, 4.987], [8.283, 2.225, 0.024], [10.683, 2.998, 0.469], [6.278, 0.785, 10.731], [4.141, 9.648, 2.859], [5.774, 7.837, 7.029], [5.181, 7.726, 1.44], [3.98, 0.014, 9.814], [0.084, 3.099, 9.313], [0.88, 6.352, 3.804], [9.269, 2.013, 2.514], [10.178, 9.369, 7.268], [7.477, 8.155, 8.884], [2.214, 1.715, 8.825], [3.461, 7.304, 8.414], [1.473, 7.617, 1.71], [5.37, 6.898, 10.274], [3.863, 4.999, 0.046], [6.829, 1.286, 6.111], [10.969, 11.121, 3.001], [2.723, 4.37, 4.881], [6.187, 2.216, 1.561], [5.153, 3.469, 3.635], [8.424, 7.401, 2.896], [3.134, 8.935, 6.39], [2.997, 11.017, 4.753], [2.145, 6.371, 6.381], [10.203, 4.635, 3.348], [10.048, 0.022, 5.746], [3.42, 6.995, 3.272], [3.267, 8.483, 11.13], [3.616, 2.821, 1.586], [5.608, 9.553, 10.916], [4.594, 3.364, 6.432], [4.779, 2.211, 8.657], [6.21, 3.601, 10.714], [9.536, 6.854, 9.842], [8.081, 0.098, 4.095], [7.913, 7.873, 0.237], [7.617, 7.204, 5.44], [8.023, 3.399, 4.989], [5.6, 7.995, 4.162], [9.637, 9.346, 1.644], [0.407, 10.457, 9.054], [0.347, 1.817, 7.015], [0.536, 10.026, 0.541], [1.123, 10.54, 6.531], [7.719, 10.157, 6.391], [1.796, 3.387, 11.297], [1.041, 8.223, 7.793], [10.087, 0.383, 0.631], [0.389, 7.961, 10.575], [4.543, 0.894, 3.043], [0.121, 5.283, 10.738], [5.604, 10.69, 4.845], [6.953, 3.458, 7.549], [9.38, 9.473, 10.186], [1.847, 3.957, 7.468], [5.281, 5.749, 5.528]], "Si": [[10.389, 1.593, 6.239], [3.644, 1.028, 8.593], [0.303, 3.677, 10.809], [7.705, 2.647, 6.379], [10.699, 10.558, 1.541], [2.879, 4.071, 0.894], [11.033, 5.533, 4.386], [10.768, 6.67, 10.878], [6.001, 7.143, 5.476], [9.577, 1.912, 0.883], [4.319, 10.933, 3.836], [9.37, 9.96, 6.034], [4.567, 8.073, 2.913], [9.0, 7.869, 1.459], [1.999, 6.465, 2.669], [8.512, 8.12, 10.098], [5.341, 3.48, 7.801], [6.664, 2.217, 0.015], [8.842, 7.545, 4.456], [6.999, 11.343, 5.255], [2.729, 10.516, 6.255], [5.526, 10.925, 10.032], [4.878, 2.393, 2.5], [0.361, 9.672, 7.665], [4.832, 8.171, 11.297], [2.463, 7.682, 7.235], [1.133, 2.684, 8.154], [1.775, 4.821, 6.075]]}}, "run_times": ["melt and quench on the learned potential PET-MAD-S 1.6, 6 runs (96 to 104 atoms): 3,146 to 3,720 s each on 4 vCPUs (Intel Xeon).", "r²SCAN+rVV10 relaxation in VASP, 6 runs (96 to 104 atoms): 225 to 421 s each on 16 vCPUs (AMD EPYC, Intel Xeon).", "r²SCAN response to a field in VASP, 4 runs (96 to 101 atoms): 660 to 1,147 s each on 16 vCPUs (AMD EPYC, Intel Xeon).", "r²SCAN response to a field in VASP (again, by damped steps, as the Born charges had missed their sum rule), 2 runs (96 to 101 atoms): 1,655 to 1,888 s each on 16 vCPUs (AMD EPYC, Intel Xeon).", "r²SCAN+rVV10 force constants in VASP, 4 runs (96 to 101 atoms): 421 to 666 s each on 16 vCPUs (AMD EPYC, Intel Xeon).", "r²SCAN+rVV10 elastic constants in VASP, 6 runs (96 to 104 atoms): 516 to 1,031 s each on 16 vCPUs (AMD EPYC, Intel Xeon).", "HSE06 levels in VASP, 4 runs (96 to 101 atoms): 112 to 126 s each on 16 vCPUs (AMD EPYC, Intel Xeon).", "r²SCAN optical spectrum in VASP, 4 runs (96 to 101 atoms): 396 to 727 s each on 16 vCPUs (AMD EPYC)."]}